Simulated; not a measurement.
{"formula": "CaLaCo", "space_group": "Cmcm", "property": "magnetic ground state among collinear orders", "method": {"name": "r²SCAN", "program": "dft", "known_error": "On metals of V to Ni other than oxides and halides in our tests, it told rightly whether a magnet has a net moment or is an antiferromagnet in 82 of 96, made strong magnets' net moments 14% too large on average, and gave moments to 13 of 22 that have no magnetic order. Its competing phases and elements may have used any of our builds. Put on one zero, their energies agreed within 0.13 meV per atom in nine of ten, but about one magnetic run in fifty ended in another state."}, "notes": ["The moments are spins alone, and a site's is that within a sphere whose radius is about 0.4 of its atom's shortest bond.", "r²SCAN puts the magnetic metals Cr, Fe and Co too low in energy beside many of their compounds, so one that has been made can seem unstable, most of all where that element is among its competing phases.", "Plain r²SCAN's moments in the antiferromagnetic metals that we tested were about right where the measured ones are large, but 1 to 2 μB too high where those are about 2 μB or less. Plain r²SCAN also gives moments, small or large, to many metals that have no magnetic order."], "caution": "Some of these results are doubtful; see the notes after them.", "structure": {"cell": {"a": 4.071, "b": 23.043, "c": 4.008}, "sites": [["Ca", "4c", 0, 0.1926, 0.25], ["La", "4c", 0, 0.4283, 0.25], ["Co", "4c", 0, 0.0226, 0.25]], "relaxed_in": "r²SCAN", "starting_structure": "a calculated one from the Alexandria database"}, "values": {"magnetic_order": "antiferromagnetic", "kind_of_order_is_decided_in_this_method": true, "net_moment_μB_per_formula_unit": 0.0, "site_moments_μB": {"Ca": [0.06, -0.06], "Co": [1.56, -1.56]}, "list_of_orders": [{"order": "the ground state's order (spins opposed in none of the Co–Co pairs at 2.27 Å, all at 4.08 Å and half at 10.77 Å)", "energy_meV_per_magnetic_atom": -14.2}, {"order": "spins opposed in none of the Co–Co pairs at 2.27 Å, none at 4.08 Å and all at 10.77 Å", "energy_meV_per_magnetic_atom": -3.4}, {"order": "parallel spins", "energy_meV_per_magnetic_atom": 0}, {"order": "spins opposed in half of the Co–Co pairs at 2.27 Å, none at 4.08 Å and half at 10.77 Å (1.3 μB on Co)", "energy_meV_per_magnetic_atom": 158}, {"order": "spins opposed in all of the Co–Co pairs at 2.27 Å, none at 4.08 Å and none at 10.77 Å (0.7 μB on Co)", "energy_meV_per_magnetic_atom": 214}]}, "ground_state": {"method": "r²SCAN", "program": "dft", "energy_above_hull_meV_per_atom": 73}, "notes_on_the_results": {"notes": ["By their coarse meshes of k-points, the list's energies can be several meV off.", "Another structure of this formula, one built by analogy with a form of NaLaCo, in space group P-3m1, lies 51 meV per atom below the crystal.", "Spins are parallel out to 4.01 Å, and opposed in all of the Co–Co pairs at 4.07 Å and in all at 4.66 Å. The spins form alternating (110) layers, 4.0 Å apart.", "This is the lowest state found from nine collinear starts. The list's distances and energies, per Co, are from rougher runs with fewer k-points, on the structure relaxed from parallel spins. With the two compared states relaxed and with the full k-points, this state lies 20 meV per Co below parallel spins. The list leaves out further states, from +177 up.", "In its magnetic order, a distortion strains the crystal by up to 0.4%, which is averaged out in the structure that is given."]}}